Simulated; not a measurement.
{"formula": "Ba4Ir", "space_group": "Fdd2", "property": "magnetic ground state among collinear orders", "method": {"name": "r²SCAN", "program": "dft", "known_error": "On metals with no moment on V to Ni or in an f shell in our tests, it told rightly whether a magnet has a net moment or is an antiferromagnet in 4 of 7, gave moments to 7 of 18 that have no magnetic order, and made weak magnets' moments several times too large. Its competing phases and elements may have used any of our builds. Put on one zero, their energies agreed within 0.13 meV per atom in nine of ten, but about one magnetic run in fifty ended in another state."}, "notes": ["The moments are spins alone, and a site's is that within a sphere whose radius is about 0.4 of its atom's shortest bond.", "A label such as Ba1 counts that element's sites, in the structure's order.", "The values with spin–orbit coupling rest on a further run, with no atom moved and the spins started along c. All the others leave it out.", "The polarisation is averaged over about 0.1 eV.", "r²SCAN can give a metal moments that are too large, or that the real one lacks, and can choose the wrong order."], "caution": "Some of these results are doubtful; see the notes after them.", "values": {"magnetic_order": "ferromagnetic", "kind_of_order_is_decided_in_this_method": false, "net_moment_μB_per_formula_unit": 0.72, "magnetisation_T": 0.033, "site_moments_μB": {"Ba1": 0.03, "Ir": 0.03}, "spin_polarisation_at_fermi_level_percent": 1, "with_spin_orbit": {"net_spin_moment_μB_per_formula_unit": 0.69}, "without_it_on_the_same_k_points": {"net_spin_moment_μB_per_formula_unit": 0.69}}, "structure": {"cell": {"a": 14.856, "b": 15.127, "c": 9.21}, "sites": [["Ba", "16b", 0.1076, 0.0932, 0], ["Ba", "16b", 0.1084, 0.0978, 0.4707], ["Ir", "8a", 0, 0, 0.2148]], "relaxed_in": "r²SCAN", "starting_structure": "a calculated one from the Open Quantum Materials Database"}, "ground_state": {"method": "r²SCAN", "program": "dft", "energy_above_hull_meV_per_atom": 8}, "notes_on_the_results": {"notes": ["By their coarse meshes of k-points, the list's energies can be several meV off.", "The crystal lies 8 meV per atom above another structure of this formula, one from OQMD in space group Cmmm.", "The magnetic order is undecided, since a rougher run with opposed spins, which are slight within the atomic spheres, ended near or below parallel spins and wasn't followed up. The values are for the lowest of the other states.", "No state is clearly lower than this one, of those found from seven collinear starts. The list's distances and energies, per Ir, are from rougher runs with fewer k-points, on the structure relaxed from parallel spins. With the two compared states relaxed and with the full k-points, the best other state lies 58 meV per Ir higher. Most of the moment lies outside the spheres of the atoms that count as magnetic, so these energies aren't couplings between those atoms' spins. One rougher run, whose opposed spins are slight within the atomic spheres, ended 1.5 meV per Ir below parallel spins, and isn't counted among the other states. So parallel spins may lead by less or not at all."]}}